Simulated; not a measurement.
{"formula": "CoGaF5", "space_group": "C2/c", "property": "refractive index and optical absorption", "method": {"name": "r²SCAN+U by independent particles, moved to HSE06's gap, without excitons, local fields, phonons or spin–orbit coupling", "program": "dft", "known_error": "We have no test on magnets, and in our tests on 54 other crystals with direct gaps over 1.2 eV, it missed the refractive index measured below the gap by 3% on average."}, "notes": ["In a magnet one shift for all transitions is crude, and those within an ion's own shell, which colour many such crystals, are missing.", "The onsets share the error of HSE06's gap. In our tests on 44 magnetic insulators of 3d metals, HSE06 missed the measured gap, mostly an edge of absorption, by 0.7 eV on average, and was usually too wide.", "The remaining notes are on the crystal's structure and ground state.", "In our tests on five chlorides and bromides, the gap in r²SCAN with a U was up to 1.5 eV too narrow. We have tested no fluoride, whose gap may be several eV too narrow.", "r²SCAN+U can choose the wrong magnetic order, or give one to a crystal that really has none."], "caution": "Some of these results are doubtful; see the notes after them.", "structure": {"cell": {"a": 8.36, "b": 6.108, "c": 7.324, "beta": 115.33}, "sites": [["Co", "4e", 0, 0.4692, 0.25], ["Ga", "4a", 0, 0, 0], ["F", "4e", 0, 0.0989, 0.25], ["F", "8f", 0.034, 0.2984, 0.9654], ["F", "8f", 0.2413, 0.0507, 0.6317]], "relaxed_in": "r²SCAN+U (U = 2.3 eV on Co)", "starting_structure": "a calculated one from the Alexandria database"}, "values": {"refractive_index_at_long_wavelengths": 1.49, "electronic_permittivity": 2.22, "refractive_index_at_589_nm": 1.5, "refractive_index_at_589_nm_by_polarisation": {"at 11° from c": 1.49, "along b": 1.5, "at 36° from a": 1.51}, "birefringence_at_long_wavelengths": 0.014, "birefringence_at_589_nm": 0.015, "abbe_number": 74, "onset_of_direct_absorption_at_1_per_μm_eV": 5.94, "onset_above_band_gap_eV": 0.84, "onset_of_direct_absorption_at_10_per_μm_eV": 7.05, "direct_absorption_at_589_nm_per_μm": 0, "efficiency_of_an_ideal_solar_cell_0.5_μm_thick_by_direct_absorption_percent": 0.0}, "ground_state": {"method": "r²SCAN+U", "program": "dft", "energy_above_hull_meV_per_atom": 57, "magnetic_order": "antiferromagnetic"}, "notes_on_the_results": {"notes": ["Every transition is moved up by 0.96 eV, which makes the least direct gap 5.15 eV, as in HSE06. The band gap in HSE06 is 5.10 eV, and without phonons nothing is absorbed between the two.", "The transition across r²SCAN+U's least direct gap, at Γ, is weak: its Kane energy 2|p|²/m is 0.06 eV, as a mean over polarisations. That is summed over the 2 transitions within about 0.03 eV of the lowest. The first transition at that point whose mean Kane energy is 1 eV or more lies 2.40 eV higher.", "Direct absorption that is under 1 per μm, but can still matter in a thick piece, begins at the least direct gap of 5.15 eV.", "Some polarisation reaches 1 per μm at 5.63 eV, but from 6.24 to 6.48 eV none does, and only at 6.52 eV do they all. The first polarisation lies along b and the last along a, 90° apart. In between, the strongest absorption falls back to 0.75 per μm, at 6.27 eV.", "Up to 12 eV, the mean ε₂, smoothed by 0.1 eV, has peaks of 0.27 at 7.1 eV, 1.3 at 9.5 eV and 1.2 at 11.4 eV.", "A weaker band lies below the main absorption, and the onset at 1 per μm may be either's."]}, "run_times": {"this_property": ["HSE06 single point with band energies (14 atoms, 45 k-points, bands at 6 k-points, spin-polarised): 48 s on 16 vCPUs (AMD EPYC).", "r²SCAN+U single point with independent-particle optics, 2 runs (14 atoms, 245 k-points, spin-polarised): 56 s (1 k-point for the optics, 34 empty bands) and 9.4 min (49 empty bands, k·p interpolation between the k-points) on 16 vCPUs (AMD EPYC).", "Together these used 3.0 vCPU-hours."]}}